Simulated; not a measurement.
{"formula": "PdB2O4", "space_group": "I-42d", "property": "quasiparticle band gap", "method": {"name": "G₀W₀ from r²SCAN, without phonons or spin–orbit coupling, but for the values that name the coupling", "program": "dft", "known_error": "In our tests on nine compounds of Fe, Co, Ni, Ru or Pt without moments, whose gaps are under 3 eV, G₀W₀ from r²SCAN missed the measured gap by 0.25 eV on average, and was usually too wide."}, "notes": ["For the gap with spin–orbit coupling, each band edge is moved as the coupling moves it in r²SCAN.", "Excitons absorb light below this gap: by some tens of meV in a covalent semiconductor, by up to several tenths of an eV in an oxide, and by 1 to 4 eV where molecular ions or separate groups, such as NO₂⁻ or VO₄³⁻, hold them.", "The DFT code gives the quasiparticle levels, and our own scripts extrapolate them in plane waves and k-points and interpolate them onto a denser mesh of k-points.", "Coordinates of k are in the reciprocal axes of the conventional cell."], "caution": "Some of these results are doubtful; see the notes after them.", "structure": {"cell": {"a": 11.685, "c": 5.709}, "sites": [["Pd", "4a", 0, 0, 0], ["Pd", "8d", 0.4196, 0.25, 0.125], ["B", "8d", 0.9992, 0.25, 0.125], ["B", "16e", 0.1483, 0.6846, 0.4465], ["O", "8d", 0.2487, 0.25, 0.125], ["O", "8d", 0.5893, 0.25, 0.125], ["O", "16e", 0.0698, 0.6625, 0.248], ["O", "16e", 0.0736, 0.1872, 0.2913]], "relaxed_in": "r²SCAN", "starting_structure": "a measured one from the Crystallography Open Database"}, "values": {"band_gap_eV": 3.41, "gap_type": "indirect, but nearly direct", "valence_top_at": "near k = (0, 0, 0.33)", "conduction_bottom_at": "Γ", "least_direct_gap_eV": 3.45, "least_direct_gap_at": "near k = (0, 0, 0.27)", "numerical_error_eV": 0.06, "quasiparticle_weight_at_valence_top": 0.76, "quasiparticle_weight_at_conduction_bottom": 0.75, "gap_between_the_same_states_in_r²SCAN_eV": 1.22, "gap_between_the_same_states_with_bare_exchange_eV": 12.3, "band_gap_with_spin_orbit_eV": 3.39, "least_direct_gap_with_spin_orbit_eV": 3.44}, "ground_state": {"method": "r²SCAN", "program": "dft", "energy_above_hull_meV_per_atom": 0, "band_gap_eV": 1.22, "magnetic_order": "none"}, "notes_on_the_results": {"notes": ["Other k-points, in another valley or along a flat band, lie so near an edge in energy that whether the gap is direct is too close to tell. Taken at face value, the conduction band is 0.03 eV higher at a point near k = (0.08, 0, 0.23) than at Γ.", "On 24 k-points, with the screening and the empty bands cut off at 100 eV, G₀W₀'s gap is an unconverged 3.27 eV. Extrapolating the mesh, from 3 and 24 points, changes that by −0.01 eV. Extrapolating the basis, by runs with harder PAW files and cutoffs of up to 260 eV on a coarser mesh, and by a remainder that is fitted to higher cutoffs in small cells, changes it by +0.15 eV. The numerical error is about ±0.06 eV, mostly from the basis.", "G₀W₀ more than doubles r²SCAN's gap, so it depends more than usual on that start. In our tests on 14 such crystals, a start from HSE06 gave 0.1 to 1.3 eV more, with a median of 0.45.", "Spin–orbit coupling changes r²SCAN's gap by under 0.02 eV."]}, "run_times": {"this_property": ["G₀W₀@r²SCAN quasiparticle energies with their ground state, 2 runs (42 atoms, 3 k-points): 47 s (1,029 bands, 100 eV screening cutoff) and 79 s (1,096 bands, 105 eV screening cutoff) on 4 vCPUs (AMD EPYC).", "G₀W₀@r²SCAN quasiparticle energies with their ground state, 2 runs (42 atoms): 56 s (3 k-points, 2,020 bands, 165 eV screening cutoff) and 89 s (24 k-points, 1,029 bands, 100 eV screening cutoff) on 16 vCPUs (AMD EPYC).", "G₀W₀@r²SCAN quasiparticle energies with their ground state (42 atoms, 3 k-points, 3,854 bands, 260 eV screening cutoff): 5.7 min on 60 vCPUs (Intel Xeon).", "r²SCAN single point with band energies, 2 runs (42 atoms, 24 k-points): 48 s (bands at 2 k-points) and 55 s (bands at 4 k-points) on 4 vCPUs (Intel Xeon).", "r²SCAN+SOC single point with band energies (42 atoms, 24 k-points, with a search for the band edges over many further k-points): 82 s on 16 vCPUs (Intel Xeon).", "Together these used 7.0 vCPU-hours."]}}